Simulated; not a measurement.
{"formula": "GdIr2", "space_group": "Fd-3m", "property": "relaxed structure and ground state", "method": {"name": "PBE+D3", "program": "dft", "in_general": "The crystal is relaxed with density functional theory in a plane-wave PAW code, using PBE+D3, with spin. That is PBE, a GGA functional, with the D3(BJ) correction for dispersion forces. DFT starts from a learned potential's guess (PET-MAD or PET-OMat) where that lies near the starting structure, and from the starting structure too where the guess goes far. A few collinear magnetic orders are tried wherever a moment survives, and the relaxation keeps the starting symmetry unless such an order lowers it. All this is at 0 K, for perfectly ordered crystals, without zero-point energy, spin–orbit coupling or a Hubbard U."}, "structure": {"origin_choice": 2, "cell": {"a": 7.531}, "sites": [["Gd", "8a", 0.125, 0.125, 0.125], ["Ir", "16d", 0.5, 0.5, 0.5]], "relaxed_in": "PBE+D3", "starting_structure": "a measured one from the Crystallography Open Database", "before_relaxation": {"space_group": "Fd-3m", "origin_choice": 2, "cell": {"a": 7.55}, "sites": [["Gd", "8a", 0.125, 0.125, 0.125], ["Ir", "16d", 0.5, 0.5, 0.5]]}}, "values": {"volume_Å3_per_atom": 17.8, "density_g_per_cm3": 16.85, "formation_energy_eV_per_atom": -0.788, "band_gap_eV": 0.0, "magnetic_order": "ferromagnetic", "net_spin_moment_μB_per_formula_unit": 7.02, "largest_atomic_spin_moment_μB": 6.98}, "measured": ["Measured at an unlisted temperature: a = 7.550 Å (Compton and Matthias, Acta Crystallographica 12, 651, 1959; COD 2310173). The relaxed volume is 0.8% smaller."], "notes_on_the_results": {"notes": ["Relaxed GdIr₂: space group Fd-3m, 6 atoms in the primitive cell, 17.80 Å³ per atom, 16.85 g/cm³", "Neighbours: Gd has 12 Ir at 3.12 Å and 4 Gd at 3.26 Å. Ir has 6 Ir at 2.66 Å and 6 Gd at 3.12 Å [icosahedron].", "Formation energy: −0.788 eV per atom, from hcp Gd (space group P6_3/mmc, antiferromagnetic in PBE+D3, unlike the real metal) and fcc Ir (space group Fm-3m).", "Magnetism: ferromagnetic, with a net moment of 7.02 μB per formula unit (μ₀M = 1.532 T). The moments within atomic spheres, whose radii are about 0.4 of each atom's shortest bond and so grow with it, are Gd 6.98, Ir −0.04 μB.", "This is the lowest state found from five collinear starts. On the structure relaxed from parallel spins, rougher runs with fewer k-points give the states these energies in meV per Gd, by the share of Gd–Gd pairs that are opposed: parallel, 0; 3/4 at 3.26 Å, +6.2; 1/4 at 3.26 Å, +8.0; half at 3.26 Å, +8.6; all at 3.26 Å, +9.5. With the full k-points, and relaxed only where that promised a gain, the best other state lies 6.8 meV per Gd higher.", "Band gap (PBE+D3): none, so it is a metal. The density of states at the Fermi level, averaged over about 0.1 eV, is 0.47 per eV per atom. Its spin polarisation is 10%, in favour of the majority spin."]}, "run_times": {"this_calculation": ["PBE+D3 single point, 9 runs (spin-polarised): from 8 s (6 atoms, 5×5×5 k-mesh) to 49 s (12 atoms, 216 k-points, light settings) on 4 vCPUs (AMD EPYC), summing to 3.3 min.", "PBE+D3 single point (12 atoms, 512 k-points, spin-polarised): 25 s on 16 vCPUs (Intel Xeon).", "PBE+D3 relaxation (6 atoms, 7×7×7 k-mesh, spin-polarised, 4 steps): 13 s on 4 vCPUs (AMD EPYC).", "PBE+D3 single point with band energies (6 atoms, 1,024 k-points, bands at 83 k-points, spin-polarised): 21 s on 4 vCPUs (Intel Xeon).", "s-dftd3, D3 dispersion energies at several volumes (6 atoms): 1 s on 4 vCPUs (AMD EPYC).", "Together these used 22 vCPU-minutes."]}}